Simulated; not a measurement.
{"formula": "Rb2TlUTe4", "space_group": "P2/m", "property": "electric field gradients and quadrupole couplings", "method": {"name": "r²SCAN+rVV10", "program": "dft", "known_error": "In our tests on 74 crystals, none a known magnet or with a U, 83 quadrupole couplings lay typically 10% from the measured ones, but small ones can be far off, and in four salts with nearly degenerate d orbitals Fe's Mössbauer splittings were mostly 1.6 to 3 times too large."}, "notes": ["The gradients are for atoms at rest. Vzz is the tensor's principal value of largest size. A coupling is the size of eQVzz/h, for the isotope's tabulated quadrupole moment Q (Stone, IAEA, INDC(NDS)-0833, 2021). A site's number counts its element's sites in the structure's order.", "Spin–orbit coupling is left out, which can move the gradients at and beside Tl, U and Te. In our tests it moved some heavy elements' by next to nothing, and Bi's in Bi₂Se₃ by over half.", "We haven't compared a gradient at Tl with measurement, so the known error doesn't cover it.", "The gradients are those of the magnetic state, whose order, uneven filling of the orbitals or slight distortion can give a site a gradient or an asymmetry that the structure's symmetry forbids. Where it makes a site's atoms differ, the largest is given. An NQR line leaves out the hyperfine field of that order, which would split it.", "The remaining notes are on the crystal's structure and ground state.", "A partly filled 5f shell has several states in r²SCAN, and a calculation can end in one that is up to 0.1 eV per atom above the lowest, with another gap and another ranking of the magnetic orders. In our tests, r²SCAN's volumes for metals with moments on uranium ran from 4% too small to 7% too large.", "DFT can miss strong correlation in the 5f bands of uranium, so the real states at the Fermi level may be quite different.", "r²SCAN+rVV10 can give a metal moments that are too large, or that the real one lacks, and can choose the wrong order."], "caution": "Some of these results are doubtful; see the notes after them.", "values": {"sites": {"Rb1": {"Vzz_1e21_V_per_m2": -2.39, "asymmetry": 0.51, "Vzz_axis": "at 42° to its shortest bond (to Te)", "isotope": "87Rb", "quadrupole_coupling_size_MHz": 7.72, "highest_NQR_line_MHz": 4.03}, "Rb2": {"Vzz_1e21_V_per_m2": -3.77, "asymmetry": 0.19, "Vzz_axis": "at 40° to its shortest bond (to Te)", "isotope": "87Rb", "quadrupole_coupling_size_MHz": 12.2, "highest_NQR_line_MHz": 6.13}, "Tl": {"Vzz_1e21_V_per_m2": 4.42, "asymmetry": 0.32}, "U": {"Vzz_1e21_V_per_m2": null}, "Te1": {"Vzz_1e21_V_per_m2": -11.7, "asymmetry": 0.34}, "Te2": {"Vzz_1e21_V_per_m2": -5.28, "asymmetry": 0.61}}}, "structure": {"cell": {"a": 8.177, "b": 4.58, "c": 8.696, "beta": 107.17}, "sites": [["Rb", "1a", 0, 0, 0], ["Rb", "1e", 0.5, 0.5, 0], ["Tl", "1f", 0, 0.5, 0.5], ["U", "1g", 0.5, 0, 0.5], ["Te", "2m", 0.2613, 0, 0.7019], ["Te", "2n", 0.285, 0.5, 0.2992]], "relaxed_in": "r²SCAN+rVV10", "starting_structure": "a calculated one from the Alexandria database"}, "ground_state": {"method": "r²SCAN+rVV10", "program": "dft", "energy_above_hull_meV_per_atom": 42, "magnetic_order": "antiferromagnetic", "kind_of_order_is_decided_in_this_method": false}, "notes_on_the_results": {"notes": ["In 10²¹ V/m², Vzz comes out as −9.42 (asymmetry 0.23) at U. That isn't given as a value, since the f shell may be partly filled, and this calculation can't be relied on for which of its orbitals are filled.", "At Tl, Te1 and Te2, a coarser mesh of k-points may change the gradient by up to a quarter, or by 0.04 × 10²¹ V/m² where it is small.", "The remaining notes are on the crystal's structure and ground state.", "The ground state's moments on uranium are the spins alone, without the orbital moments that spin–orbit coupling brings. The real moments on uranium, and their order, may be quite different, and in many such metals they vanish.", "The magnetic order is undecided, since the lowest states are too close to rank with confidence."]}, "run_times": {"this_property": ["r²SCAN+rVV10 single point with electric field gradients, 2 runs (16 atoms, spin-polarised): 47 s (144 k-points) and 94 s (324 k-points) on 16 vCPUs (AMD EPYC)."]}}